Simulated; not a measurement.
{"formula": "MgF2", "space_group": "P4_2/mnm", "property": "refractive index and optical absorption", "method": {"name": "r²SCAN by independent particles, moved to HSE06's gap, without excitons, local fields, phonons or spin–orbit coupling", "program": "dft", "known_error": "In our tests on 54 crystals with direct gaps over 1.2 eV, it missed the refractive index measured below the gap by 3% on average, while Abbe numbers were about a quarter too high, and absorption near the edge was often only half the measured."}, "notes": ["The onsets rest on HSE06's gap, which is too narrow in such halides, and leave out excitons, which lower a real edge and so take back part of that error. In our tests on five, that gap lay from 1.5 eV under the measured edge of absorption to 0.3 above it.", "The remaining notes are on the crystal's structure and ground state.", "The gap of a halide in r²SCAN is typically 25 to 35% too narrow, by our tests."], "values": {"refractive_index_at_long_wavelengths": 1.37, "electronic_permittivity": 1.89, "refractive_index_at_589_nm": 1.38, "refractive_index_at_589_nm_by_polarisation": {"across c": 1.37, "along c": 1.39}, "birefringence_at_long_wavelengths": 0.013, "birefringence_at_589_nm": 0.013, "abbe_number": 130, "onset_of_direct_absorption_at_1_per_μm_eV": 9.79, "onset_above_band_gap_eV": 0.32, "onset_of_direct_absorption_at_10_per_μm_eV": 10.29, "direct_absorption_at_589_nm_per_μm": 0, "efficiency_of_an_ideal_solar_cell_0.5_μm_thick_by_direct_absorption_percent": 0.0}, "measured": ["The measured refractive index is 1.39, for visible light polarised along c (assessed by Fleischer et al., U.S. Geological Survey Bulletin 1627, 1984).", "The measured refractive index is 1.378, for visible light polarised in the basal plane (assessed by Fleischer et al., U.S. Geological Survey Bulletin 1627, 1984).", "An index that is measured with visible or near-infrared light lies above its long-wavelength limit, and the more so the nearer the light is to the gap.", "Measured: electronic permittivity 1.9 (rutile).", "Measured: electronic permittivity 1.91 (rutile).", "Measured: refractive index 1.35 (infrared).", "Measured: refractive index 1.38 (at 590 nm, in the basal plane).", "Measured: refractive index 1.3895 (sellaite, at 589 nm, along c).", "Measured: refractive index 1.38 (approximate).", "Measured: refractive index 1.3731 (at 1083 nm, in the basal plane, 292.65 K).", "Measured: refractive index 1.3894 (tetragonal, at 589 nm, along c).", "Measured: refractive index 1.34 (typical value).", "Measured: size of the birefringence 0.012 (single crystal, at 589.3 nm).", "Measured: size of the birefringence 0.012 (single crystal, green light, optically positive)."], "structure": {"cell": {"a": 4.622, "c": 3.046}, "sites": [["Mg", "2a", 0, 0, 0], ["F", "4f", 0.303, 0.303, 0]], "relaxed_in": "r²SCAN", "starting_structure": "a calculated one from the Materials Project"}, "ground_state": {"method": "r²SCAN", "program": "dft", "energy_above_hull_meV_per_atom": 0, "magnetic_order": "none"}, "notes_on_the_results": {"notes": ["Every transition is moved up by 1.40 eV, which makes the least direct gap 9.47 eV, as in HSE06. That is also its band gap.", "The transition across r²SCAN's least direct gap, at Γ, is forbidden or nearly so: its Kane energy 2|p|²/m is under 0.01 eV. The first transition at that point whose mean Kane energy is 1 eV or more lies 0.32 eV higher.", "Direct absorption that is under 1 per μm, but can still matter in a thick piece, begins at the least direct gap of 9.47 eV.", "Some polarisation reaches 1 per μm at 9.79 eV, and at 10.17 eV all of them do, a spread of 0.39 eV. By axis, it is first reached at 9.79 eV across c and 10.17 eV along c.", "The remaining notes are on the crystal's structure and ground state.", "The crystal's relaxation began in space group Pnnm with 6 atoms in the primitive cell, and ended within 0.03 Å of the higher symmetry of space group P4_2/mnm."]}, "run_times": {"this_property": ["HSE06 single point with band energies (6 atoms, 108 k-points, bands at 2 k-points): 6 s on 16 vCPUs (AMD EPYC).", "r²SCAN single point with independent-particle optics, 2 runs (6 atoms, 250 k-points): 3 s (1 k-point for the optics, 14 empty bands) and 21 s (20 empty bands) on 4 vCPUs (AMD EPYC).", "Together these used 3.2 vCPU-minutes."]}}